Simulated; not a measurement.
{"defect": "a dangling bond on N, backed by two Si", "passivant": "H", "place": "4.7 Å into the amorphous Si₂N₂O from interface 2, Si(001) under Si₂N₂O", "stack": "Si₂N₂O on Si(001)", "series": ["H on the dangling bonds in a stack of Si₂N₂O on Si(001)"], "model": "The clean cell has 244 atoms and is 11.5 × 11.5 Å in the plane. It repeats 18 Å of Si and 10 Å of amorphous Si₂N₂O, with no vacuum. In the plane the Si has r²SCAN's lattice constant (a = 5.444 Å). The film is one small, fully bonded network of about 2.9 g/cm³, which stands in for the glass. The channel's atoms with one, two and three bonds to O or N number 2, 6 and 1 at interface 1, and 2, 6 and 1 at interface 2. The cell is one of 48 networks that were annealed by switching bonds under a model of springs, with eight H atoms on chosen sorts of site. The learned potential PET-MAD relaxed the lowest, and r²SCAN chose among eight for a low energy, a clean gap, a small field in the channel and a usual density. The first choice broke bonds as it aged, and this is a later one. The cell was aged until 47 anneals and pushes with PET-MAD proposed nothing that r²SCAN put 0.01 eV lower. r²SCAN then relaxed its atoms and its period. A real interface has many local structures, and this is only one.", "method": "Plane-wave PAW DFT in our DFT code, with waves that fade out about a cutoff of 510 eV and end at 561, the one k-point (¼, ¼, ¼) and 0.01 eV of Gaussian smearing. The meta-GGA r²SCAN and the screened hybrid HSE06 each relaxed all the atoms, at a fixed lattice. The learned potential PET-MAD, which knows no charge, relaxed 11 starts of the bare defect and 14 with the passivant, and proposed their forms. Rough neutral single points, and then the relaxed states' orbitals, suggested which charges could be stable with the Fermi level between about -1.6 and 2.7 eV on HSE06's scale below. No charge past ±4 was tried, nor past ±2 in a cell that differs from the clean one only by an O atom or an added H. r²SCAN relaxed the likeliest forms, and any that were built by rule, with the charge +1, 0 or −1 when bare and 0 with the passivant. In each charge that the passivated one held, it also relaxed any new form among the lowest two that another learned potential found from those forms and 32 or more distortions. HSE06 relaxed the lowest of them, and further starts. Each charge's lowest state was then solved again with a free spin and a search for lower electronic states. A charge counts only if it stays at the defect, and its periodic images are removed by this study's own solution of Komsa and Pasquarello's model for layered dielectrics. The single points are only of the charges that HSE06 holds. So small a cell can't show a shallow level. A layer's band edges are calculated apart, in the same functional on a k-mesh, and lined up by the potential at its inner atoms. They are the bulk material's, and lack a thin layer's confinement, though a monolayer's are those of the lone sheet. A crystal's have r²SCAN's shift from spin–orbit coupling, which nothing else has, and a glass's lie in the tails of its bands. No energy has vibrations or temperature.", "known_errors": "Against 10 measured activation energies of H₂'s reaction with dangling bonds and of the H's loss, with zero-point terms, HSE06 was 0.35 eV off on average (16% of their size). That missed our marks, but beat predicting no change between like cases. The others' mean misses were: HISS 0.36 eV (17%), r²SCAN 0.39 eV (18%). At the Si and Ge of a channel, its barriers counted from H₂ in the gas were on average 0.33 eV too low (21%), and its energies to free an H atom 0.48 eV too high (18%). Some of the measured barriers count from H₂ dissolved in the oxide, which could move that first error by 0.1 eV (6%) either way. Those are all in Si, SiGe, SiC or SiO₂, and no other material's, passivant's or step's energy was checked. r²SCAN's anharmonic X–H stretches were on average 2.6% from 12 measured ones, some of them on free surfaces. That failed our check, as it did no better between like cases than predicting no change. Against 10 measured levels of dangling bonds at Si and SiC under SiO₂, HSE06 was 0.58 eV off on average (28% of the gap). That failed our check, as it did no better between like cases than predicting no change. On Si its +1/0 levels were on average 0.31 eV too low (28%), and its 0/−1 levels 0.13 eV too high (12%). On SiC those of a C adatom over a second-layer C, which may not be the measured centre, were 2.01 eV too high (62%). Against 46 measured levels of main-group defects in bulk crystals, placed in the middle of such stacks' channels, HSE06 gave a value for 43, and was 0.13 eV off on average (7% of the gap). That missed our marks, but beat predicting no change between like cases. Against 24 measured levels of transition metals placed likewise, HSE06 was 0.18 eV off on average (13% of the gap). That passed our check. Against 9 measured levels in insulators, which are less surely assigned, HSE06 gave a value for 7, and was 0.54 eV off on average (8% of the insulator's calculated gap), mostly too low. That missed our marks, but beat predicting no change between like cases. Against 36 measured valence offsets at insulators, HSE06 was 0.73 eV off on average (36% of their size), mostly too low. That missed our marks, but beat predicting no change between like cases. HSE06's isotropic hyperfine couplings were a median of 22% from 9 measured ones. That missed our marks, but beat predicting no change between like cases. A 4×4 k-mesh moved r²SCAN's formation energies of seven defects by up to 0.03 eV (about 1%) in a stack on Si that is 12 Å wide, and a Si vacancy's by 0.18 eV (about 5%) in one of 11 Å. The search for forms had one round unless the method says two, and it can miss a lower one, above all in a glass. After one round, a harder search put some charge over 0.1 eV lower in r²SCAN in 18 of 70 random defects, by 0.55 eV on average (19% of those formation energies) and up to 1.3. After two, a third round did so in 8 of 50 others, by 0.47 eV on average (23% of those formation energies) and up to 1.0. A state with fewer than two unpaired electrons had our DFT code's light search for lower electronic states, and its standard one lowered none of 180 such states. In 139 defects, VASP's r²SCAN levels on the same structures differed by 0.02 eV on average (0.8% of the first layer's HSE06 gap). In 73 cases drawn at random, a wider search from another seed found a passivated form over 0.1 eV lower in r²SCAN for 21, by up to 3.44 eV (74% of its binding energy). In 69 cases, VASP's r²SCAN binding energy on the same structures differed by 0.03 eV on average (0.5%).", "notes": ["The passivated site is the clean stack's own, which was built round this H.", "In each charge the search preferred forms in which the passivant stays as a cap on that atom. One with other bonds can be lower.", "The lone interstitial: In HSE06's charge +1 it brings the new bonds N126–Si211, N152–Si209 and N155–H245.", "Bare: The defect may have further levels in its own layer's wider gap, since a charge whose orbital lies in the bands of Si can't be kept on it here.", "Bare: At a level outside the gap of Si, one of the two charges would in time give its carrier to those bands. It stays at the defect here, since this thin cell's gap is wider or its own atoms hold it.", "With the passivant: No other charge was run, as no form had an orbital at the defect that could take one in that range. This cell can't show a shallow level.", "With the passivant: The defect may have further levels in its own layer's wider gap, since a charge whose orbital lies in the bands of Si can't be kept on it here."], "conventions": "Edges, levels and orbitals count from each functional's own valence edge of Si, where that layer comes nearest to the bare defect, though a lone interstitial inside that layer counts from the edge at its own place. A built-in field makes that edge vary with depth, which moves any energy that changes the charge. A binding energy is what it takes to remove the passivant, and a reaction energy is negative where passivation gives energy off. An energy at an edge or at mid-gap has the Fermi level there in Si, and each defect in its lowest held charge. Atoms keep their numbers in the clean stack, added ones follow those, and z runs across the layers. Each near atom is at its periodic image nearest the defect, so a bond may cross the cell's edge. An IAO charge is an atom's charge in our DFT code's intrinsic atomic orbitals.", "band_edges_eV": {"HSE06": {"Si": {"valence": 0.0, "conduction": 1.13}, "amorphous Si₂N₂O": {"valence": -1.62, "conduction": 3.39}}, "HISS": {"Si": {"valence": 0.0, "conduction": 1.41}, "amorphous Si₂N₂O": {"valence": -1.91, "conduction": 3.97}}, "TASK": {"Si": {"valence": 0.0, "conduction": 1.0}, "amorphous Si₂N₂O": {"valence": -1.5, "conduction": 3.8}}, "r²SCAN": {"Si": {"valence": 0.0, "conduction": 0.76}, "amorphous Si₂N₂O": {"valence": -1.26, "conduction": 2.81}}, "G₀W₀ from HSE06, in the bulk crystal, on HSE06's scale, with no like correction to the defect's levels": {"known_error": "G₀W₀'s edges aren't shown to be better than the hybrids'. It has no vertex terms or vibrations, its gap of Si is 1.41 eV, or 26% over the 1.12 measured at room temperature, and a start from r²SCAN made seven crystals' gaps 6 to 15% narrower.", "Si": {"valence": -0.55, "conduction": 0.86}}}, "binding_energy_eV": {"against a free H atom": {"with both in charge 0": {"HSE06": 5.13, "HISS": 5.19}, "at the valence edge": {"HSE06": 4.79, "HISS": 5.11, "r²SCAN": 4.49}, "at mid-gap": {"HSE06": 4.23, "HISS": 4.41, "r²SCAN": 4.11}, "at the conduction edge": {"HSE06": 3.67, "HISS": 3.7, "r²SCAN": 3.73}}, "against interstitial H, as found at one place 4.5 Å into the amorphous Si₂N₂O": {"at the valence edge, where HSE06 gives that the charge +1": {"HSE06": 1.13, "r²SCAN": 1.11}, "at mid-gap, where HSE06 gives that the charge +1": {"HSE06": 1.13, "r²SCAN": 1.11}, "at the conduction edge, where HSE06 gives that the charge +1": {"HSE06": 1.13, "r²SCAN": 1.11}}}, "reaction_energy_at_mid-gap_eV": {"exchanging atoms with H₂ molecules": {"HSE06": -1.97, "HISS": -2.15, "r²SCAN": -1.78}}, "effect on the gap of Si": {"bare, it has the charge −1 across the gap, as a fixed charge or an ionised acceptor; with the passivant, it is neutral across the gap": ["HSE06", "HISS", "r²SCAN"]}, "lowest_held_charges_as_the_Fermi_level_rises_through_that_gap": {"bare": {"HSE06": ["−1"], "HISS": ["−1"], "TASK": ["−1"], "r²SCAN": ["−1"]}, "passivated": {"HSE06": ["0"], "HISS": ["0"], "r²SCAN": ["0"]}}, "charge_transition_levels_eV": {"bare": {"0/−1": {"HSE06": -0.33, "HISS": -0.08, "TASK": -0.74}}, "passivated": "No deep level was found."}, "agreement_of_the_functionals": {"spread_of_the_binding_energy_at_mid-gap": "0.30 eV, or 7% of HSE06's binding energy", "all_give_the_reaction_with_the_elements_one_sign": true, "all_give_one_effect_on_the_gap": true}, "bare_at_mid-gap_in_HSE06": [{"charge": "−1", "net_spin_moment_mu_B": 0, "atoms": [{"atom": "N167", "bonds_angstrom": {"Si179": 1.618, "Si219": 1.651}, "bond_angles_degrees": [110.1], "iao_charge": -1.18, "iao_charge_in_the_clean_stack": -1.03}], "largest_move_of_a_host_atom_angstrom": {"within 5 Å": 0.19, "beyond": 0.09}, "localised_orbitals": [{"eV": -0.76, "spin": "both", "filling": 1.0, "share_on_the_near_atoms": 0.59, "largest_shares": {"N167": 0.37}}], "included_correction_for_periodic_images_eV": 0.14}], "passivated_in_HSE06": [{"charge": "0", "net_spin_moment_mu_B": 0, "atoms": [{"atom": "N167", "bonds_angstrom": {"H168": 1.009, "Si179": 1.688, "Si219": 1.718}, "bond_angles_degrees": [112.1, 119.1, 120.8], "iao_charge": -1.03, "iao_charge_in_the_clean_stack": -1.03}, {"atom": "H168", "bonds_angstrom": {"N167": 1.009}, "iao_charge": 0.33, "iao_charge_in_the_clean_stack": 0.33}], "distances_across_the_defect_angstrom": {"N167–H168": 1.01}, "largest_move_of_a_host_atom_angstrom": {"within 5 Å": 0.01, "beyond": 0.0}, "included_correction_for_periodic_images_eV": 0.0, "near_atoms_angstrom": {"N167": [-0.44, -0.25, -0.01], "H168": [0.44, 0.25, 0.01], "Si179": [-1.74, 0.32, 0.9], "Si219": [-0.47, -1.96, -0.18], "N145": [2.44, -0.52, -0.92], "O220": [0.11, 0.83, -2.56], "N171": [-0.19, -2.47, 1.42], "N164": [-1.48, -0.2, 2.57], "Si187": [-0.18, -1.3, 2.67], "O228": [-1.99, -2.12, -0.67], "O241": [0.94, 2.21, 1.85], "N147": [1.26, -0.32, 2.74], "N122": [0.42, -2.69, -1.41], "N143": [-2.11, 2.03, 1.04], "H178": [2.09, 2.15, -1.28], "Si182": [1.89, -1.95, -1.81], "N140": [-2.54, 1.59, -1.53], "Si177": [2.83, 0.97, -1.73], "N126": [-3.41, -0.15, 0.56]}}], "hydrogen's_vibrations_in_r²SCAN": {"charge": "0", "stretches_with_only_that_bond's_atoms_moving_per_cm": [{"bond": "N167–H168", "length_angstrom": 1.011, "with_H": {"harmonic": 3557, "anharmonic_fundamental": 3409}, "with_D": {"harmonic": 2599, "anharmonic_fundamental": 2519}}], "harmonic_modes_of_its_H_with_all_other_atoms_held_per_cm": [493, 994, 3442], "their_zero_point_energy_eV": {"H": 0.306, "D": 0.216}}, "higher_forms_with_the_passivant": {"charge 0": {"r²SCAN": [{"eV_higher": 0.58, "net_spin_moment_mu_B": 0, "new_bonds_angstrom": {"N140–Si179": 1.81}, "broken_bonds_angstrom": {"N164–Si179": 2.93}}]}}, "run_times": ["r²SCAN relaxation in our DFT code, 22 runs (243 to 245 atoms): 43 to 1,125 s each on 16 vCPUs (AMD EPYC, AMD EPYC 9755, Intel Xeon, Intel Xeon 6975P-C).", "search of the defect's forms with the learned potential PET-MAD, 4 runs (243 to 245 atoms): 214 to 355 s each on 16 vCPUs (AMD EPYC, Intel Xeon).", "r²SCAN single point with a search for lower states in our DFT code, 3 runs (243 to 244 atoms): 87 to 180 s each on 16 vCPUs (AMD EPYC, Intel Xeon).", "r²SCAN rough single points on the proposed forms in our DFT code, 8 runs (243 to 245 atoms): 21 to 184 s each on 16 vCPUs (AMD EPYC, Intel Xeon).", "HSE06 relaxation in our DFT code, 3 runs (243 to 244 atoms): 251 to 1,747 s each on 16 vCPUs (AMD EPYC, Intel Xeon).", "HSE06 single point with a search for lower states in our DFT code (244 atoms): 364 s on 32 vCPUs (AMD EPYC).", "HSE06 relaxation in our DFT code, 2 runs (243 atoms): 18 to 28 s each on one H200.", "HSE06 single point with a search for lower states in our DFT code, 2 runs (243 atoms): 27 to 48 s each on one H200.", "HISS single point with a search for lower states in our DFT code, 2 runs (243 atoms): 47 to 78 s each on one H200.", "HISS single point with a search for lower states in our DFT code (244 atoms): 365 s on 32 vCPUs (AMD EPYC).", "TASK single point with a search for lower states in our DFT code, 3 runs (243 to 244 atoms): 93 to 475 s each on 16 vCPUs (AMD EPYC, Intel Xeon).", "relaxations with a learned potential, and not DFT, 7 runs (244 to 245 atoms): 7 to 18 s each on one shared H100.", "HSE06 single point with a search for lower states in our DFT code, 4 runs (244 to 245 atoms): 30 to 38 s each on one H100.", "HISS single point with a search for lower states in our DFT code (244 atoms): 44 s on one H100.", "r²SCAN displacements of hydrogen in our DFT code (244 atoms): 837 s on 16 vCPUs (Intel Xeon).", "r²SCAN relaxation in our DFT code, 17 runs (244 to 245 atoms): 11 to 24 s each on one H100.", "r²SCAN single point with a search for lower states in our DFT code, 3 runs (245 atoms): 11 to 17 s each on one H100.", "HSE06 relaxation in our DFT code, 4 runs (245 atoms): 17 to 26 s each on one H100."]}